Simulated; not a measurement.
{"formula": "AuGaSi", "space_group": "C2/m", "property": "Mössbauer parameters", "of": {"nucleus": "197Au"}, "method": {"name": "r²SCAN", "program": "dft", "known_error": "Those of linear gold(I) were 11 to 38% too small, and those of square-planar gold(III) up to 1.9 mm/s off, most of all where the measured one is near zero."}, "notes": ["Spin–orbit coupling is left out, which can move the gradients at and beside Au. In our tests it moved some heavy elements' by next to nothing, and Bi's in Bi₂Se₃ by over half.", "Where the asymmetry is near 1, the signs and Vzz's axis say little.", "The line was fitted to shifts from −1.47 to +2.45 mm/s, so one outside that range may be further off."], "values": {"sites": {"Au": {"isomer_shift_mm_per_s": null, "quadrupole_splitting_mm_per_s": 2.43, "Vzz_1e21_V_per_m2": 20.6, "asymmetry": 0.84, "Vzz_axis": "along b"}}}, "structure": {"cell": {"a": 8.576, "b": 3.728, "c": 6.902, "beta": 98.38}, "sites": [["Au", "4i", 0.0414, 0, 0.2945], ["Ga", "4i", 0.3448, 0, 0.3988], ["Si", "4i", 0.1667, 0, 0.9935]], "relaxed_in": "r²SCAN", "starting_structure": "a calculated one from the Alexandria database"}, "ground_state": {"method": "r²SCAN", "program": "dft", "energy_above_hull_meV_per_atom": 125, "magnetic_order": "none"}, "notes_on_the_results": {"notes": ["The parameters are for atoms at rest. Velocities are for the γ ray of 77.3 keV. The splitting has the sign of eQVzz, for the ground level's tabulated quadrupole moment Q of +547 mb (Stone, IAEA, INDC(NDS)-0833, 2021).", "At Au the isomer shift comes out as +3.69 mm/s.", "By Löwdin's projections in the DFT code, Au's d orbitals hold 9.51 electrons, and dxy + dx²−y² − (dxz + dyz)/2 − dz² is −0.14, with z along the axis of Vzz. These counts move charge from anions to cations, so they compare only between sites with like neighbours, and to about 0.03 electron. A positive imbalance makes Vzz more positive, but uneven p orbitals, which aren't counted, often outweigh it.", "The isomer shift is against a source in Pt, from the density at the nucleus by a straight line that is fitted to the measured shifts of 12 sites. It misses those by nearly a fifth of their range, so the shift isn't given as a value."]}, "run_times": {"this_property": ["r²SCAN single point with electric field gradients (6 atoms, 3,840 k-points): 87 s on 4 vCPUs (Intel Xeon).", "r²SCAN single point with electric field gradients on a coarser k-mesh as a check (6 atoms, 1,920 k-points): 40 s on 4 vCPUs (Intel Xeon).", "r²SCAN single point (6 atoms, 784 k-points): 20 s on 4 vCPUs (AMD EPYC).", "Together these used 9.8 vCPU-minutes."]}}